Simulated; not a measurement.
{"material": "amorphous Er₀.₆Sc₀.₄O₁.₅ on InAlAs₂", "family": "amorphous insulators on silicon, germanium and other cubic channels", "design": {"channel": "InAlAs2", "host": "Er", "guest": "Sc", "share": 0.4, "nitrogen": 0}, "what": "one cell of amorphous Er₀.₆Sc₀.₄O₁.₅", "formula": "Er24Sc16O60", "method": "Quenched from the melt with the learned potential PET-MAD, which also gave the vibrations, and relaxed with its cell in r²SCAN (our DFT code). The gap with vibrations is from one snapshot, so its difference from the gap at rest is noisy. A gap is at Γ. It passes over one filled level for every 20 anions, and up to as many empty ones that are spread over fewer than ten atoms. The optical permittivity is from r²SCAN in VASP.", "check_against_measurements": {"summary": "This method failed its check, against internal photoemission from one group on 12 channels and photoemission from seven groups on silicon. Between channels, a change in the insulator's conduction edge over the channel's valence edge was 0.68 eV off (root mean square), where 0.5 was allowed and predicting no change gives 0.70. A change of insulator was 0.69 eV off for electrons, against 0.64, and 0.87 for holes, against 0.92. Without silica, both were about twice as far off as predicting no change. Against internal photoemission, the conduction edges of insulators other than silica lay 0.5 eV too low on silicon, on average, and 0.5 eV too high on germanium. Barriers for holes were 0.7 eV too high on average, and Al₂O₃'s and HfO₂'s on silicon 0.9 to 2.3 eV too high. Nine of the alloy channels weren't compared, SiGe among them. The channel's gap, which the barrier for electrons subtracts, is unchecked, as are the density, the permittivity and the bonds.", "properties": {}}, "known_limit": "Where our DFT code holds a lanthanide's 4f shell in the core, it uses pslibrary's PAW files with an added f projector. That projector was set by agreement with VASP, so a repeat in VASP isn't wholly independent.", "caveats": ["The learned potential treated Er as Y. DFT has Er with its 4f shell in the core, so the edges leave out any 4f levels.", "By our own rule, a cell is partly crystallised if its cations' strongest Bragg peak is over half a perfect crystal's. Glassy ones have 0.15 to 0.4 of it, and some lie between.", "The hybrid's gaps of these glasses can miss those of real films by about 2 eV either way. Silica's is 9.9 eV against a measured 8.9 (Afanas'ev and Stesmans, 2000)."], "quench_ps": 13.8, "partly_crystallised": false, "density_g_cm3": 6.795, "optical_permittivity_zz": 3.856, "gap_ev": {"r2scan": 4.14, "hse06": 5.166, "dielectric_dependent_pbe0": 5.988, "dielectric_dependent_pbe0_with_vibrations": 5.678}, "cations": {"Er": {"anions_around": 6.083, "median_bond_angstrom": 2.242}, "Sc": {"anions_around": 5.688, "median_bond_angstrom": 2.107}}, "largest_force_left_ev_angstrom": 0.046, "structure_from_learned_potential": {"lattice_angstrom": [[11.27, 0.0, 0.0], [0.0, 11.27, 0.0], [0.0, 0.0, 11.27]], "sites_fractional": [["O", 0.781, 0.9277, 0.0615], ["Sc", 0.0905, 0.7235, 0.6306], ["O", 0.3647, 0.2832, 0.294], ["O", 0.7768, 0.3269, 0.8849], ["Er", 0.5741, 0.2969, 0.9472], ["Sc", 0.1609, 0.616, 0.0633], ["O", 0.8566, 0.1914, 0.0736], ["Er", 0.2051, 0.3461, 0.1645], ["O", 0.1187, 0.5235, 0.223], ["O", 0.7061, 0.6736, 0.4852], ["Er", 0.9282, 0.8519, 0.1615], ["O", 0.834, 0.4133, 0.163], ["Sc", 0.0231, 0.9182, 0.4371], ["O", 0.7316, 0.4685, 0.6114], ["O", 0.5806, 0.3776, 0.1334], ["Er", 0.4394, 0.1198, 0.1924], ["Er", 0.8609, 0.0515, 0.94], ["Er", 0.7578, 0.0461, 0.4311], ["O", 0.2428, 0.1407, 0.1243], ["Er", 0.3613, 0.2504, 0.7259], ["O", 0.9845, 0.5299, 0.019], ["O", 0.3696, 0.3028, 0.9318], ["Sc", 0.9389, 0.5525, 0.2104], ["Er", 0.227, 0.9373, 0.1559], ["O", 0.8757, 0.5272, 0.3901], ["O", 0.5395, 0.8541, 0.8649], ["O", 0.9218, 0.8372, 0.8275], ["O", 0.1783, 0.827, 0.7429], ["O", 0.9725, 0.5958, 0.7406], ["Sc", 0.9195, 0.6647, 0.9054], ["Sc", 0.0825, 0.8886, 0.8919], ["O", 0.4332, 0.9278, 0.1572], ["Er", 0.7155, 0.2448, 0.2012], ["O", 0.2069, 0.5655, 0.8996], ["O", 0.5598, 0.2268, 0.7609], ["O", 0.1554, 0.2722, 0.7556], ["O", 0.7184, 0.7357, 0.7145], ["O", 0.4544, 0.9499, 0.6387], ["O", 0.0665, 0.9703, 0.2735], ["Sc", 0.6008, 0.055, 0.6907], ["Er", 0.5705, 0.7884, 0.5721], ["Er", 0.7503, 0.299, 0.694], ["Er", 0.3171, 0.9383, 0.4982], ["O", 0.2431, 0.9319, 0.963], ["O", 0.3179, 0.0381, 0.3347], ["O", 0.5979, 0.1238, 0.3169], ["Sc", 0.8306, 0.8958, 0.6822], ["O", 0.0248, 0.9965, 0.0485], ["Er", 0.3567, 0.8935, 0.8049], ["Sc", 0.5968, 0.6794, 0.8424], ["O", 0.7088, 0.3382, 0.3813], ["O", 0.0981, 0.2728, 0.3214], ["O", 0.9248, 0.281, 0.5978], ["O", 0.9269, 0.7605, 0.556], ["O", 0.5026, 0.4411, 0.472], ["O", 0.1485, 0.0596, 0.5074], ["O", 0.558, 0.7264, 0.0853], ["Er", 0.1909, 0.1461, 0.9294], ["Er", 0.5918, 0.912, 0.0387], ["O", 0.0354, 0.0601, 0.8278], ["O", 0.01, 0.7205, 0.3043], ["O", 0.8474, 0.8935, 0.3474], ["Er", 0.442, 0.46, 0.2635], ["O", 0.8152, 0.6795, 0.1927], ["O", 0.3377, 0.5919, 0.3685], ["Sc", 0.9069, 0.3595, 0.008], ["O", 0.3188, 0.0808, 0.7983], ["Er", 0.5315, 0.2494, 0.453], ["Sc", 0.6713, 0.5038, 0.4323], ["O", 0.7559, 0.0405, 0.7776], ["Sc", 0.1765, 0.6625, 0.3411], ["O", 0.9196, 0.0061, 0.5629], ["O", 0.8675, 0.1675, 0.3203], ["O", 0.1741, 0.5747, 0.5854], ["Sc", 0.819, 0.6197, 0.6329], ["O", 0.1666, 0.8051, 0.4787], ["O", 0.4482, 0.8144, 0.4254], ["Er", 0.1354, 0.4664, 0.7475], ["O", 0.5836, 0.131, 0.0548], ["Sc", 0.2397, 0.1809, 0.4019], ["O", 0.0725, 0.2847, 0.0372], ["O", 0.5847, 0.5847, 0.284], ["O", 0.6649, 0.1681, 0.5649], ["O", 0.0458, 0.7541, 0.0196], ["O", 0.6875, 0.9364, 0.5766], ["Er", 0.6686, 0.5705, 0.1001], ["Er", 0.9109, 0.335, 0.4135], ["Sc", 0.3661, 0.4806, 0.9195], ["Er", 0.011, 0.1416, 0.1875], ["O", 0.7521, 0.6365, 0.9321], ["Er", 0.3723, 0.5566, 0.5718], ["O", 0.467, 0.6773, 0.6933], ["O", 0.3337, 0.4461, 0.7269], ["O", 0.539, 0.5161, 0.9169], ["O", 0.3586, 0.2037, 0.5349], ["Sc", 0.8433, 0.7172, 0.3811], ["Er", 0.4465, 0.7433, 0.2478], ["O", 0.2483, 0.7413, 0.1937], ["Er", 0.0449, 0.1373, 0.6523], ["O", 0.3223, 0.4955, 0.1022]]}, "structure_after_r2scan": {"lattice_angstrom": [[11.123, 0.082, -0.071], [0.082, 11.26, -0.131], [-0.071, -0.131, 11.112]], "sites_fractional": [["O", 0.7807, 0.9239, 0.0625], ["Sc", 0.0929, 0.7237, 0.6308], ["O", 0.3672, 0.2825, 0.295], ["O", 0.7706, 0.3254, 0.8847], ["Er", 0.574, 0.2889, 0.947], ["Sc", 0.1605, 0.613, 0.0655], ["O", 0.8574, 0.1897, 0.0721], ["Er", 0.2036, 0.3459, 0.1717], ["O", 0.1196, 0.5228, 0.2274], ["O", 0.7038, 0.6759, 0.4835], ["Er", 0.9301, 0.8517, 0.163], ["O", 0.8298, 0.4134, 0.1608], ["Sc", 0.0246, 0.9199, 0.4382], ["O", 0.7316, 0.4712, 0.6118], ["O", 0.5798, 0.3733, 0.1331], ["Er", 0.441, 0.1174, 0.1918], ["Er", 0.8577, 0.0449, 0.9421], ["Er", 0.76, 0.0505, 0.4301], ["O", 0.2394, 0.1408, 0.1302], ["Er", 0.3572, 0.249, 0.7253], ["O", 0.9845, 0.5292, 0.0188], ["O", 0.3694, 0.2956, 0.9309], ["Sc", 0.9375, 0.5507, 0.2125], ["Er", 0.2301, 0.9385, 0.1591], ["O", 0.8755, 0.5272, 0.3927], ["O", 0.5325, 0.8488, 0.8682], ["O", 0.9194, 0.8425, 0.8319], ["O", 0.1807, 0.8234, 0.7496], ["O", 0.9766, 0.5991, 0.7383], ["Sc", 0.9188, 0.6667, 0.9059], ["Sc", 0.0828, 0.8905, 0.8968], ["O", 0.4352, 0.9265, 0.1588], ["Er", 0.717, 0.2437, 0.2001], ["O", 0.2077, 0.5647, 0.8982], ["O", 0.5555, 0.2285, 0.7575], ["O", 0.1522, 0.2779, 0.7567], ["O", 0.7182, 0.7401, 0.714], ["O", 0.4541, 0.9474, 0.6414], ["O", 0.0685, 0.9714, 0.2746], ["Sc", 0.5991, 0.0587, 0.6854], ["Er", 0.5692, 0.7904, 0.5726], ["Er", 0.747, 0.3044, 0.6922], ["Er", 0.319, 0.941, 0.4974], ["O", 0.246, 0.9445, 0.965], ["O", 0.3191, 0.0368, 0.3336], ["O", 0.6001, 0.1257, 0.314], ["Sc", 0.829, 0.8969, 0.6801], ["O", 0.022, 0.9929, 0.0519], ["Er", 0.3533, 0.8997, 0.8056], ["Sc", 0.5941, 0.6765, 0.8405], ["O", 0.712, 0.3369, 0.3803], ["O", 0.0967, 0.2764, 0.3249], ["O", 0.9225, 0.2809, 0.6003], ["O", 0.927, 0.7646, 0.5557], ["O", 0.5042, 0.4408, 0.4671], ["O", 0.1504, 0.0631, 0.5103], ["O", 0.5583, 0.7236, 0.0838], ["Er", 0.1923, 0.1485, 0.9313], ["Er", 0.5915, 0.9053, 0.0409], ["O", 0.0329, 0.065, 0.8327], ["O", 0.0098, 0.7235, 0.3073], ["O", 0.8464, 0.897, 0.345], ["Er", 0.4438, 0.4577, 0.2615], ["O", 0.8145, 0.6795, 0.19], ["O", 0.3428, 0.5927, 0.3686], ["Sc", 0.9062, 0.3573, 0.0064], ["O", 0.3051, 0.0813, 0.7862], ["Er", 0.5332, 0.2523, 0.4499], ["Sc", 0.6729, 0.5053, 0.4278], ["O", 0.7493, 0.0369, 0.7801], ["Sc", 0.179, 0.6638, 0.345], ["O", 0.9193, 0.0106, 0.5647], ["O", 0.8704, 0.1678, 0.3199], ["O", 0.1765, 0.5732, 0.58], ["Sc", 0.8204, 0.6221, 0.6296], ["O", 0.1714, 0.8083, 0.4825], ["O", 0.4508, 0.819, 0.4218], ["Er", 0.1376, 0.4695, 0.7431], ["O", 0.5825, 0.1268, 0.0527], ["Sc", 0.2409, 0.1806, 0.4031], ["O", 0.0735, 0.284, 0.0421], ["O", 0.5843, 0.5833, 0.2789], ["O", 0.6674, 0.1722, 0.5631], ["O", 0.0483, 0.7546, 0.0212], ["O", 0.6859, 0.9381, 0.5681], ["Er", 0.6671, 0.5655, 0.0956], ["Er", 0.9118, 0.3342, 0.4167], ["Sc", 0.3662, 0.4747, 0.921], ["Er", 0.0131, 0.1415, 0.1872], ["O", 0.7515, 0.6318, 0.9295], ["Er", 0.3752, 0.5512, 0.5708], ["O", 0.4708, 0.6717, 0.6869], ["O", 0.3343, 0.4431, 0.7242], ["O", 0.5391, 0.5123, 0.92], ["O", 0.3667, 0.2011, 0.5346], ["Sc", 0.8397, 0.7224, 0.379], ["Er", 0.4468, 0.7402, 0.2465], ["O", 0.2496, 0.7428, 0.1954], ["Er", 0.0449, 0.1391, 0.6573], ["O", 0.3208, 0.4901, 0.1043]]}, "run_times": ["r²SCAN and HSE06 on the channel's crystal in our DFT code (8 atoms): 322 s on 16 vCPUs (Intel Xeon).", "melt, quench and vibrations of the glass with PET-MAD, 6 runs (100 atoms): 1,440 to 1,552 s each on 4 vCPUs (AMD EPYC).", "r²SCAN relaxation of the glass in our DFT code, 6 runs (100 atoms): 125 to 453 s each on 16 vCPUs (AMD EPYC, Intel Xeon).", "levels of the glass in our DFT code, once with HSE06 and twice with dielectric-dependent PBE0, 6 runs (100 atoms): 222 to 669 s each on 16 vCPUs (AMD EPYC, Intel Xeon).", "melt and quench of the insulator on the channel with PET-MAD, 10 runs (240 atoms): 545 to 1,238 s each on 16 vCPUs (AMD EPYC, Intel Xeon).", "r²SCAN relaxation of the stack in our DFT code, 10 runs (240 atoms): 310 to 1,256 s each on 16 vCPUs (Intel Xeon)."]}